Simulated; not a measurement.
{"formula": "CsYZnTe3", "space_group": "Cmcm", "property": "phonon spectrum", "method": {"name": "harmonic phonons by finite displacements in r²SCAN+rVV10", "program": "The DFT code for the forces and phonopy 4.13 for the interpolation, with our own scripts for the force constants and sums", "known_error": "In our tests of r²SCAN on insulators without moments, the highest optical frequency at Γ, without any longitudinal shift, was typically 1.3% from the measured one (91 crystals) and the entropy at 298 K 1.2% (62), with nine in ten within about 6 and 4%, but one soft polar mode was 30% too low."}, "notes": ["The force constants are from frozen waves at 6 distinct wavevectors, on a superlattice that is at least 8 Å across.", "The LO–TO splitting is from Born charges and ε∞ found by perturbation theory with r²SCAN.", "The optical frequencies at Γ are without the shift of the longitudinal modes.", "On a superlattice under 10 Å across the displacements may be off by 5% or more, since it has few of the long waves on which they rest.", "The sums over the modes are given whether or not the crystal survives to each temperature, and leave out anharmonicity and thermal expansion.", "An instability between the calculated wavevectors could be missed, as could a weak one to a uniform strain.", "The Debye temperature is that of a Debye spectrum with the same mean frequency, and can lie far from the usual one, which rests on the sound waves.", "The dispersion's lines are in the reciprocal axes of the conventional cell, and run from Γ up to the wave that doubles the primitive cell. A point with * is interpolated, which is least sure for the lowest branches, and can make a real mode imaginary. At ζ = 0 the longitudinal modes have their shift for that direction. On a superlattice under 10 Å across, a low mode with * can be off by half or more, as one was in our test of HfVGe.", "Wavevectors q are in the reciprocal axes of the conventional cell. After ≡ comes the shortest equivalent one.", "The values leave out spin–orbit coupling.", "The remaining notes are on the crystal's structure and ground state.", "The gap in r²SCAN+rVV10 is typically 20 to 30% too narrow, by our tests.", "With spin–orbit coupling a gap in r²SCAN+rVV10 is usually too narrow, so it needn't be nearer the real one than the gap without."], "structure": {"cell": {"a": 4.385, "b": 16.731, "c": 11.638}, "sites": [["Cs", "4c", 0, 0.2557, 0.25], ["Y", "4a", 0, 0, 0], ["Zn", "4c", 0, 0.5404, 0.25], ["Te", "4c", 0, 0.9419, 0.25], ["Te", "8f", 0, 0.3768, 0.5574]], "relaxed_in": "r²SCAN+rVV10", "starting_structure": "a measured one from the Crystallography Open Database"}, "values": {"has_imaginary_modes": false, "highest_frequency_cm-1": 203, "optical_frequencies_at_gamma_cm-1": [30, 42, 44, 44, 48, 58, 61, 61, 62, 62, 66, 66, 71, 74, 91, 94, 108, 114, 116, 123, 125, 125, 128, 129, 130, 136, 146, 158, 162, 175, 188, 196, 198], "highest_longitudinal_frequency_at_gamma_cm-1": 203, "frequencies_at_zone_boundary_cm-1": {"q = (1, 0, 0) ≡ (0, 1, 0)": [17, 25, 27, 35, 39, 44, 44, 45, 48, 48, 56, 63, 65, 66, 71, 76, 78, 91, 95, 108, 115, 116, 123, 125, 128, 128, 129, 130, 135, 146, 159, 162, 176, 184, 202, 203], "q = (0, 0, 1/2)": [18, 18, 25, 25, 40, 40, 54, 54, 56, 56, 61, 61, 66, 66, 67, 67, 90, 90, 93, 93, 113, 113, 124, 124, 124, 124, 129, 129, 149, 149, 176, 176, 182, 182, 201, 201], "q = (1, 0, 1/2) ≡ (0, 1, 1/2)": [26, 26, 34, 34, 41, 41, 46, 46, 54, 54, 56, 56, 62, 62, 73, 73, 91, 91, 93, 93, 113, 113, 124, 124, 125, 125, 129, 129, 149, 149, 169, 169, 179, 179, 202, 202], "q = (1/2, 1/2, 0)": [38, 41, 43, 51, 54, 54, 55, 59, 60, 62, 65, 66, 69, 83, 85, 86, 91, 96, 103, 105, 108, 118, 119, 122, 133, 137, 138, 139, 142, 146, 149, 154, 175, 180, 182, 199], "q = (1/2, 1/2, 1/2)": [40, 40, 47, 47, 57, 57, 57, 57, 62, 62, 67, 67, 82, 82, 85, 85, 89, 89, 100, 100, 114, 114, 120, 120, 133, 133, 138, 138, 142, 142, 163, 163, 168, 168, 194, 194]}, "dispersion_cm-1": {"(ζ, 0, 0)": {"ζ = 0": [0, 0, 0, 30, 42, 44, 44, 48, 58, 61, 61, 62, 62, 66, 66, 71, 74, 91, 94, 108, 114, 116, 123, 125, 125, 129, 130, 136, 146, 158, 162, 175, 176, 188, 196, 198], "ζ = 1/2*": [39, 40, 46, 49, 53, 54, 55, 55, 62, 64, 66, 66, 67, 81, 86, 88, 90, 96, 103, 105, 108, 118, 119, 122, 133, 137, 138, 139, 143, 146, 149, 154, 175, 180, 182, 199], "ζ = 1": [17, 25, 27, 35, 39, 44, 44, 45, 48, 48, 56, 63, 65, 66, 71, 76, 78, 91, 95, 108, 115, 116, 123, 125, 128, 128, 129, 130, 135, 146, 159, 162, 176, 184, 202, 203]}, "(0, ζ, 0)": {"ζ = 0": [0, 0, 0, 30, 42, 44, 44, 48, 58, 61, 61, 62, 62, 66, 66, 74, 82, 91, 94, 108, 115, 116, 123, 125, 125, 128, 129, 130, 136, 146, 158, 162, 178, 188, 198, 203], "ζ = 1/2*": [11, 16, 22, 29, 43, 43, 44, 44, 53, 56, 58, 61, 65, 65, 73, 75, 78, 91, 95, 108, 114, 116, 123, 125, 126, 128, 129, 130, 135, 146, 159, 162, 177, 186, 200, 203], "ζ = 1": [17, 25, 27, 35, 39, 44, 44, 45, 48, 48, 56, 63, 65, 66, 71, 76, 78, 91, 95, 108, 115, 116, 123, 125, 128, 128, 129, 130, 135, 146, 159, 162, 176, 184, 202, 203]}, "(0, 0, ζ)": {"ζ = 0": [0, 0, 0, 31, 42, 44, 44, 48, 58, 61, 61, 62, 63, 66, 66, 71, 78, 91, 94, 108, 114, 116, 123, 125, 125, 128, 129, 130, 136, 156, 162, 175, 187, 188, 196, 203], "ζ = 1/4*": [9, 13, 22, 29, 35, 46, 48, 49, 57, 61, 61, 61, 64, 66, 66, 70, 81, 92, 94, 103, 113, 115, 123, 124, 125, 125, 128, 129, 143, 153, 167, 177, 184, 185, 198, 202], "ζ = 1/2": [18, 18, 25, 25, 40, 40, 54, 54, 56, 56, 61, 61, 66, 66, 67, 67, 90, 90, 93, 93, 113, 113, 124, 124, 124, 124, 129, 129, 149, 149, 176, 176, 182, 182, 201, 201]}}, "density_of_states": {"bin_width_cm-1": 20, "percent_of_modes": [1, 7, 19, 16, 11, 9, 15, 9, 8, 6, 1]}, "mean_frequency_cm-1": 101, "mean_frequency_by_element_cm-1": {"Cs": 55, "Y": 128, "Zn": 127, "Te": 99}, "debye_temperature_of_the_mean_frequency_K": 193, "widest_gap_cm-1": 0, "zero_point_energy_meV_per_atom": 18.8, "vibrational_free_energy_meV_per_atom": {"50 K": 17, "100 K": 9, "200 K": -22, "298 K": -65, "600 K": -240, "1000 K": -533}, "vibrational_entropy_J_per_K_mol_atoms": {"50 K": 9.3, "100 K": 21.4, "200 K": 36.9, "298 K": 46.5, "600 K": 63.7, "1000 K": 76.4}, "isochoric_heat_capacity_J_per_K_mol_atoms": {"50 K": 13.6, "100 K": 20.6, "200 K": 23.7, "298 K": 24.4, "600 K": 24.8, "1000 K": 24.9}, "isochoric_specific_heat_at_298_K_J_per_g_K": 0.218, "mean_on_site_force_constant_N_per_m": {"Cs": 26, "Y": 98, "Zn": 72, "Te": 86}, "rms_displacement_along_one_axis_at_298_K_Å": {"Cs": 0.159, "Y": 0.115, "Zn": 0.133, "Te": 0.116}, "rms_displacement_along_one_axis_at_0_K_Å": {"Cs": 0.051, "Y": 0.044, "Zn": 0.052, "Te": 0.041}, "rms_displacement_by_axis_at_298_K_Å": {"Cs": {"a": 0.144, "b": 0.143, "c": 0.186}, "Y": {"a": 0.103, "b": 0.134, "c": 0.105}, "Zn": {"a": 0.13, "b": 0.148, "c": 0.118}, "Te": {"a": 0.111, "b": 0.123, "c": 0.113}}}, "ground_state": {"method": "r²SCAN+rVV10", "program": "dft", "energy_above_hull_meV_per_atom": 0, "magnetic_order": "none"}, "notes_on_the_results": {"notes": ["The zone's boundary is listed only where a wave doubles the cell. The softest mode there has 64% of its kinetic energy on Te, 19% on Y and 10% on Zn, and moves the atoms mostly along c.", "The spectrum has no gap wider than 6 cm⁻¹."]}, "run_times": {"this_property": ["r²SCAN+rVV10 single point (12 atoms, 80 k-points): 30 s on 4 vCPUs (AMD EPYC).", "r²SCAN+rVV10 single point, 55 runs: from 10 s (12 atoms, 80 k-points) to 41 s (24 atoms, 40 k-points) on 16 vCPUs, summing to 25 min.", "r²SCAN DFPT permittivity and Born charges with their ground state (12 atoms, 48 k-points, 216-point k-mesh for the density and further k-points of its own for the field's response): 3.4 min on 4 vCPUs (AMD EPYC 9R45).", "phonopy, phonon spectrum and thermal properties from given force constants (12 atoms): 3 s on 4 vCPUs (AMD EPYC).", "phonopy, phonon density of states from given force constants (12 atoms): 2 s on 4 vCPUs (AMD EPYC).", "phonopy, phonon dispersion from given force constants (12 atoms): 2 s on 4 vCPUs (AMD EPYC).", "Together these used 6.8 vCPU-hours."]}}